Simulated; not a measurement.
{"formula": "La4BiTe2S", "space_group": "P2/m", "property": "electric field gradients and quadrupole couplings", "method": {"name": "r²SCAN+rVV10", "program": "dft", "known_error": "In our tests on 74 crystals, 83 quadrupole couplings of various elements lay typically 10% from the measured ones, and within 25% four times in five, though small ones can be far off."}, "notes": ["The gradients are for atoms at rest. Vzz is the tensor's principal value of largest size. A coupling is the size of eQVzz/h, for the isotope's tabulated quadrupole moment Q (Stone, IAEA, INDC(NDS)-0833, 2021, and for Bi arXiv:2503.19488). A site's number counts its element's sites in the structure's order. The gradients are calculated with harder PAW data than usual, which can change the gradients at elements other than Bi by about a tenth.", "Spin–orbit coupling is left out, which can move the gradients at and beside Bi and Te. In our tests it moved some heavy elements' by next to nothing, and Bi's in Bi₂Se₃ by over half."], "caution": "Some of these results are doubtful; see the notes after them.", "structure": {"cell": {"a": 7.805, "b": 4.465, "c": 7.845, "beta": 108.99}, "sites": [["La", "2m", 0.2772, 0, 0.7767], ["La", "2n", 0.2654, 0.5, 0.2359], ["Bi", "1a", 0, 0, 0], ["Te", "1f", 0, 0.5, 0.5], ["Te", "1g", 0.5, 0, 0.5], ["S", "1e", 0.5, 0.5, 0]], "relaxed_in": "r²SCAN+rVV10", "starting_structure": "a calculated one from the Alexandria database"}, "values": {"sites": {"La1": {"Vzz_1e21_V_per_m2": -4.53, "asymmetry": 0.14, "isotope": "139La", "quadrupole_coupling_size_MHz": 22.6, "highest_NQR_line_MHz": 4.83}, "La2": {"Vzz_1e21_V_per_m2": 4.33, "asymmetry": 0.29, "isotope": "139La", "quadrupole_coupling_size_MHz": 21.6, "highest_NQR_line_MHz": 4.59}, "Bi": {"Vzz_1e21_V_per_m2": 2.19, "asymmetry": 0.01, "Vzz_axis": "at 52° to its shortest bond (to La)", "isotope": "209Bi", "quadrupole_coupling_size_MHz": 22.3, "highest_NQR_line_MHz": 3.72}, "Te1": {"Vzz_1e21_V_per_m2": 3.05, "asymmetry": 0.21}, "Te2": {"Vzz_1e21_V_per_m2": -2.24, "asymmetry": 0.31}, "S": {"Vzz_1e21_V_per_m2": -0.59, "asymmetry": 0.04, "isotope": "33S", "quadrupole_coupling_size_MHz": 0.996, "highest_NQR_line_MHz": 0.498}}}, "ground_state": {"method": "r²SCAN+rVV10", "program": "dft", "energy_above_hull_meV_per_atom": 48, "magnetic_order": "none"}, "notes_on_the_results": {"notes": ["At Bi, a coarser mesh of k-points changes the gradient by 10%.", "By Löwdin's projections, Bi's p orbital along the axis of Vzz holds 1.28 electrons, and the two across it 1.26 each on average. These counts move charge from anions to cations, so they compare only between sites with like neighbours, and to about 0.03 electron. In our tests an imbalance of under 0.2 electron followed the gradient poorly.", "At La1, La2, Te1, Te2 and S, a coarser mesh of k-points may change the gradient by up to a quarter, or by 0.04 × 10²¹ V/m² where it is small."]}, "run_times": {"this_property": ["r²SCAN+rVV10 single point with electric field gradients, 2 runs (8 atoms, 800 eV cutoff): 83 s (686 k-points) and 1.7 min (1,458 k-points) on 16 vCPUs.", "r²SCAN+rVV10 single point (8 atoms, 336 k-points): 22 s on 16 vCPUs (AMD EPYC).", "Together these used 56 vCPU-minutes."]}}